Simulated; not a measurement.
{"formula": "RbSb2", "space_group": "C2/m", "property": "point defect", "of": {"defect": "Se on Sb's site", "site": ["Sb", "4i", 0.4331, 0, 0.1847]}, "method": {"name": "HSE06 supercell at one k-point, with the atoms held where r²SCAN+rVV10 left them after a search in PBEsol, and corrected for its size", "program": "VASP 6.6.1, with our DFT code for the band gap and the permittivities, and pydefect 0.10.1 for the correction"}, "notes": ["Charges from +1 to −1 were calculated, in a supercell of 48 atoms whose images lie 12.0 Å apart. There, at one mean-value k-point, away from Γ, VASP relaxed twelve defect structures with PBEsol, and then, with r²SCAN+rVV10, the best at each charge that the defect held. A relaxation stops, often at its first step in the second functional, once it is predicted to gain under 4 meV more in the first or 8 meV in the second, and that gain is counted. One that runs out of steps may have up to 50 meV left. The size correction (after Kumagai and Oba) uses a static permittivity of 7.3 to 12.7 by axis. Of two sites it is on the one that is lowest at a charge of +1, by 0.64 eV in PBEsol. Its other charges were started only there, and on another site its levels may differ.", "Only the nearest neighbours are listed, so longer bonds may be left out.", "The remaining notes are on the crystal's structure and ground state.", "Without spin–orbit coupling, a narrow gap in r²SCAN+rVV10 of a compound of Sb, Te, Hg or Tl can be too wide as well as too narrow."], "caution": "Some of these results are doubtful; see the notes after them.", "values": {"host_band_gap_eV": 0.88, "stable_charges": [1, 0, -1], "transition_levels": [{"charges": "+1/0", "above_valence_band_eV": 0.36, "below_conduction_band_eV": 0.52}, {"charges": "0/-1", "above_valence_band_eV": 0.41, "below_conduction_band_eV": 0.47}]}, "structure": {"cell": {"a": 13.911, "b": 4.166, "c": 8.592, "beta": 105.25}, "sites": [["Rb", "4i", 0.1637, 0, 0.1993], ["Sb", "4i", 0.0968, 0, 0.6093], ["Sb", "4i", 0.4331, 0, 0.1847]], "relaxed_in": "r²SCAN+rVV10", "starting_structure": "a calculated one from the Materials Project"}, "ground_state": {"method": "r²SCAN+rVV10", "program": "our DFT code", "energy_above_hull_meV_per_atom": 0, "magnetic_order": "none"}, "notes_on_the_results": {"notes": ["VASP then ran HSE06 on three of the defect's structures and on the perfect cell, with the atoms held. Those are the states that were stable in r²SCAN or might become so, and the hybrid hasn't tested any other charge. The valence-band top is the perfect cell's highest level, moved by r²SCAN's step from its k-point to the true top, and the gap of 0.9 eV is HSE06's by our DFT code. These values leave out spin–orbit coupling, which narrows the ground state's gap by 0.05 eV.", "As the Fermi level rises through the gap, the defect's charge goes from +1 to 0, then −1. (+1/0) lies 0.36 eV above the valence-band top and 0.52 eV below the conduction-band bottom. (0/−1) lies 0.41 eV above the valence-band top and 0.47 eV below the conduction-band bottom.", "Counting from the valence-band top, the study from r²SCAN+rVV10's energies, in the same gap, has (+1/0) at 0.22 eV; (0/−1) at 0.37 eV.", "At a charge of +1, it has 2 Sb at 2.71 Å, where Sb had 2 Sb at 2.83 Å. At a charge of 0, with one unpaired electron and 75% of the atoms' spin on one Sb and one Se, it has 1 Sb at 2.60 Å, where Sb had 2 Sb at 2.83 Å (of which 1 Sb is now 3.41 Å away), and lies 0.5 Å off the site. At a charge of −1, it has 1 Sb at 2.60 Å, where Sb had 2 Sb at 2.83 Å (of which 1 Sb is now 4.05 Å away), and lies 1.0 Å off the site.", "The charge 0 is stable by only 0.02 eV, which is within this method's error, so it may not be stable at all."], "on_the_method": {"known_error": "Twenty donors' levels were 0.13 eV from measured ones on average, but the eight deeper than 0.1 eV were 0.3 off and the worst 1.2."}}, "run_times": {"this_property": ["Our DFT code, r²SCAN single point, 2 runs (6 atoms): 6 s (36 k-points) and 29 s (200 k-points) on 4 vCPUs.", "Our DFT code, r²SCAN single point with band energies (6 atoms, 120 k-points, bands at 168 k-points): 10 s on 16 vCPUs (AMD EPYC).", "Our DFT code, r²SCAN single point with band energies (6 atoms, 120 k-points, bands at 35 k-points): 13 s on 4 vCPUs (AMD EPYC).", "Our DFT code, HSE06 single point with band energies (6 atoms, 80 k-points, bands at 4 k-points): 2.6 min on 16 vCPUs (AMD EPYC).", "Our DFT code, r²SCAN single point with band energies (6 atoms, 96 k-points, bands at 4 k-points): 10 s on 4 vCPUs (AMD EPYC).", "Our DFT code, r²SCAN DFPT Γ-point phonons, permittivity and Born charges with their ground state (6 atoms, 120 k-points, 605-point k-mesh for the density and further k-points of its own for the field's response): 52 s on 16 vCPUs (AMD EPYC).", "pydefect, finite-size charge corrections, 13 runs: 2 to 3 s each on 4 vCPUs (AMD EPYC), summing to 28 s.", "Its runs, timed or not, include those on the perfect crystal, and the semilocal search for the defect's structures."]}}